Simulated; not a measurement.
{"formula": "MnSn2F6", "space_group": "C2/c", "property": "lattice thermal conductivity", "of": {"temperature_K": 300}, "method": {"name": "harmonic phonons by finite displacements in r²SCAN+U+rVV10", "program": "Our DFT code for the forces and phonopy 4.13 for the interpolation, with our own scripts for the force constants and sums", "known_error": "In our tests of r²SCAN, 11 of 136 crystals with a measured structure had an imaginary mode, and in 7 crystals whose lowest mode was at 20i to 73i cm⁻¹, VASP's lay within 9 cm⁻¹ of it."}, "notes": ["The values leave out spin–orbit coupling.", "The remaining notes are on the crystal's structure and ground state.", "In our tests on five chlorides and bromides, the gap in r²SCAN with a U was up to 1.5 eV too narrow. We have tested no fluoride, whose gap may be several eV too narrow.", "r²SCAN+U+rVV10 can choose the wrong magnetic order, or give one to a crystal that really has none."], "caution": "Some of these results are doubtful; see the notes after them.", "values": {"conductivity_W_per_m_K": null}, "structure": {"cell": {"a": 10.21, "b": 11.596, "c": 5.527, "beta": 111.93}, "sites": [["Mn", "4e", 0, 0.0794, 0.25], ["Sn", "8f", 0.1851, 0.374, 0.2112], ["F", "8f", 0.1418, 0.0058, 0.0985], ["F", "8f", 0.1284, 0.2072, 0.466], ["F", "8f", 0.1196, 0.4448, 0.4863]], "relaxed_in": "r²SCAN+U+rVV10 (U = 1.7 eV on Mn)", "starting_structure": "a calculated one from the Alexandria database"}, "ground_state": {"method": "r²SCAN+U+rVV10", "program": "our DFT code", "energy_above_hull_meV_per_atom": 57, "magnetic_order": "ferromagnetic", "kind_of_order_is_decided_in_this_method": false}, "notes_on_the_results": {"notes": ["No conductivity was calculated, since the Boltzmann equation needs every phonon to be real.", "There are imaginary modes at 3 of the 6 wavevectors that were calculated. The lowest calculated mode is 37i cm⁻¹ at Γ. It has 52% of its kinetic energy on Sn, 36% on F and 12% on Mn. F moves furthest. So the crystal would distort at 0 K, unless zero-point motion prevents it. Heat can make such a structure stable, which harmonic phonons can't show.", "The remaining notes are on the crystal's structure and ground state.", "The magnetic order is undecided, since the lowest states are too close to rank with confidence.", "The gap depends on the order: in r²SCAN+U+rVV10 and on the same k-points, another state, with opposed spins and no net moment, has a gap that is 0.14 eV wider."]}, "run_times": {"this_property": ["Our DFT code, r²SCAN+U+rVV10 single point, 125 runs (spin-polarised): from 17 s (18 atoms, 64 k-points) to 60 s (36 atoms, 32 k-points) on 16 vCPUs (AMD EPYC), summing to 83 min.", "Our DFT code, PBEsol+U single point (18 atoms, 36 k-points, spin-polarised): 16 s on 4 vCPUs (AMD EPYC).", "Our DFT code, PBEsol+U relaxation, 2 runs (18 atoms, spin-polarised): 15 s (120 k-points, 2 steps) and 20 s (36 k-points, 11 steps) on 16 vCPUs (AMD EPYC).", "Our DFT code, PBEsol+U single point with band energies, 2 runs (18 atoms, 120 k-points, spin-polarised): 15 s (bands at 20 k-points) and 25 s (bands at 82 k-points) on 16 vCPUs (AMD EPYC).", "Our DFT code, PBEsol+U DFPT permittivity and Born charges with their ground state (18 atoms, 48 k-points, further k-points of its own for the field's response, spin-polarised): 55 s on 16 vCPUs (AMD EPYC).", "phonopy, phonon spectrum and thermal properties from given force constants (18 atoms): 5 s on 4 vCPUs (AMD EPYC).", "phonopy, phonon density of states from given force constants (18 atoms): 3 s on 4 vCPUs (AMD EPYC).", "Together these used 23 vCPU-hours."]}}